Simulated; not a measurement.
{"step": "Ru(PF2)(PF3)2* → Ru(PF3)2* + PF2*", "face": "Ru(0001)", "about": "Part of a network of reactions for the thermal atomic layer deposition of Ru on itself. The slab was cut from the crystal at rev-vdW-DF2's lattice (a = 2.711, c = 4.276 Å), and is 6.4 Å thick, with its lowest 50% of atoms held. In rev-vdW-DF2's tests of this slab with Cl, CO and an adatom, a finer k-mesh than the energies' moved an energy of adsorption by up to 0.01 eV (0.5%), a wider cell (where the site was the same) by 0.01 eV (0.6%), and more held layers by 0.07 eV (3.3%), where the percentages are of those energies' mean size.", "method": "Plane-wave PAW DFT in our DFT code. rev-vdW-DF2 made the structures and vibrations, from starts that learned potentials proposed, and r²SCAN+rVV10, optB88-vdW and RPBE are single points on those structures. optB88-vdW is close kin to rev-vdW-DF2, so their agreement shows little, and RPBE has no dispersion, so it binds large fragments too weakly. A star marks what is adsorbed. Each fragment is alone in its cell on a clean face, where a film that grows is crowded and rough. Energies are electronic, with no zero-point energy unless they say so. The slab is Ru100, with its lowest 50 atoms held, in a cell of 1.59 nm² by 25 Å, with a dipole correction. Its k-mesh is 2×2 shifted for structures and 3×3 shifted for energies, which are extrapolated from a Gaussian smearing of 0.2 eV. Each energy had a search for lower electronic states. rev-vdW-DF2's also tested for a magnet, and the other methods have spin only where it found one. Wavenumbers are with the slab held still, so by the reduced mass the stretch of a bond to one of its atoms is too low, by up to about half where that atom is much the lighter. Reactants and products are each at their lowest found, and apart, from runs that aren't among those timed here. Atoms count as bonded within 1.22 times the sum of their covalent radii plus 0.1 Å, and hollows of different stacking aren't told apart.", "search": "The learned potential PET-MAD began 18 scans and 40 guesses with the bonds half made, and refined the lowest, which it also tried at 24 other places. Another learned potential climbed from 32 copies of the lowest tops. DFT tried 3 of the lowest paths, and a lower one may exist. Moves between sites and conformers are taken to be faster than the step. One calculator jumped between all these structures, which is the likely cause of any warning on its trajectory's energy.", "known_errors": ["Against 15 barriers of small molecules on Ru, Rh, Ir and NiAl, derived from measurements (three are those of functionals that match molecular beams, one of them RPBE), the mean absolute error was 0.41 eV (46% of the mean size) in rev-vdW-DF2, 0.50 (55%) in r²SCAN+rVV10, 0.35 (39%) in optB88-vdW and 0.16 (18%) in RPBE. On average rev-vdW-DF2 put the 7 from the gas 0.56 eV (77%) too low, the 5 splittings on the surface 0.29 eV (31%) too low and the 3 recombinations 0.28 eV (22%) too high. In rev-vdW-DF2, 29 differences between them of over 0.2 eV (0.87 on average) were 58% off, and 86% had the right sign. So rev-vdW-DF2 missed our pass mark (0.2 eV and 25%, with differences under 50% off and 85% right in sign). RPBE met it. Trends between faces are barely tested. No measured case had a halogen, a precursor or a large ligand, or was on Mo or a silicide.", "In all 26 whole reactions that were checked against tabulated enthalpies (of metal halides, carbonyls and RuO₄), all four methods put the way from the gaseous precursor to the film too far uphill, by a mean 1.6 to 1.9 eV a molecule (47% to 57% of the mean size). Their spread doesn't show this error, and how it's shared among the steps is unknown.", "A random 162 steps were searched again on PET-MAD alone, about three times as hard and from another seed. In rev-vdW-DF2 its top was over 0.1 eV lower (about 14% of a typical barrier) in 24, and that much higher in 11. Only 10 of the lower ones were converged saddles that lead to the products, and those were at most 0.5 eV lower.", "As a test of the program alone, VASP made r²SCAN+rVV10 single points on the same structures for 1099 steps of smaller fragments without spin. Its barriers differed from our DFT code's by a mean 0.004 eV (0.6% of their mean size), and by at most 0.03."], "outcome": "The top is a saddle that was converged on DFT's forces, with a negative curvature along its mode. DFT relaxations from its two sides gave the structures before and after it. Those could stop at 0.05 eV/Å, so either may be a shelf and no true minimum.", "top_above_the_reactants_eV": {"rev-vdW-DF2": 0.69, "r²SCAN+rVV10": 0.62, "optB88-vdW": 0.69, "RPBE": 0.79, "range": "0.17 eV, 24% of their mean size (0.07 eV without RPBE)"}, "reaction_energy_eV": {"rev-vdW-DF2": 0.26, "r²SCAN+rVV10": 0.08, "optB88-vdW": 0.3, "RPBE": 0.45, "range": "0.37 eV, 136% of their mean size (0.22 eV without RPBE)", "signs": "agree"}, "rates": {"about": "By transition-state theory, at kT/h over the highest in free energy of the top and the two sides, with no tunnelling, diffusion or count of equivalent paths. Where two fragments meet, a constant is per site, and is to be multiplied by both coverages. The adsorbate's atoms vibrate harmonically on a rigid slab, with imaginary modes and those under 50 cm⁻¹ raised to that, which understates the entropy of what is loosely bound.", "°C": [200, 300, 400], "forward": {"rev-vdW-DF2_zero_point_change_to_the_top_eV": -0.01, "rev-vdW-DF2_prefactor_over_the_top_at_300_°C_per_s": "1.7e+12", "log10_rate_constant_per_s": {"rev-vdW-DF2": [5.0, 6.3, 7.2], "r²SCAN+rVV10": [5.8, 6.9, 7.7], "optB88-vdW": [5.1, 6.3, 7.2], "RPBE": [3.9, 5.4, 6.4], "range": [1.9, 1.5, 1.3], "range_without_RPBE": [0.8, 0.6, 0.5]}}, "backward": {"rev-vdW-DF2_zero_point_change_to_the_top_eV": 0.01, "rev-vdW-DF2_prefactor_over_the_top_at_300_°C_per_s": "1.3e+12", "log10_rate_constant_per_s": {"rev-vdW-DF2": [7.4, 8.2, 8.8], "r²SCAN+rVV10": [6.4, 7.4, 8.1], "optB88-vdW": [7.9, 8.7, 9.2], "RPBE": [8.3, 9.0, 9.5], "range": [1.9, 1.6, 1.4], "range_without_RPBE": [1.5, 1.3, 1.1]}}}, "in_rev-vdW-DF2": {"apart": {"Ru(PF2)(PF3)2*": "Ru to 3 Ru; P to 3 Ru", "Ru(PF3)2*": "Ru to 4 Ru; P to 1 Ru", "PF2*": "P to 3 Ru"}, "along_the_path": {"before": {"eV_against_the_top_on_the_structures_mesh": -0.7, "parting_Ru1–P11_Å": 2.28, "bonded": "Ru to 3 Ru; P to 3 Ru"}, "top": {"eV_against_the_top_on_the_structures_mesh": 0.0, "parting_Ru1–P11_Å": 3.39, "bonded": "Ru to 3 Ru; P to 3 Ru"}, "after": {"eV_against_the_top_on_the_structures_mesh": -0.13, "parting_Ru1–P11_Å": 3.98, "bonded": "Ru to 3 Ru; P to 3 Ru"}}, "at_the_top": {"bonds_to_the_slab_Å": {"Ru1–Ru(s)": [2.57, 2.68, 2.74], "P11–Ru(s)": [2.25, 2.26, 2.92]}, "own_bonds_Å": {"Ru1–P3": 2.17, "F2–P3": 1.58, "P3–F4": 1.58, "P3–F5": 1.59, "Ru1–P7": 2.19, "F6–P7": 1.58, "P7–F8": 1.58, "P7–F9": 1.58, "F10–P11": 1.66, "P11–F12": 1.61}, "bader_charge_e": -0.25, "bader_charges_e": {"Ru1": 0.08, "F2": -0.8, "P3": 2.36, "F4": -0.79, "F5": -0.81, "F6": -0.79, "P7": 2.36, "F8": -0.81, "F9": -0.81, "F10": -0.79, "P11": 1.33, "F12": -0.79}, "work_function_eV": {"clean": 5.29, "with_it": 5.56}, "d_band_centre_of_the_bonded_atoms_when_clean_eV": -1.46, "largest_move_of_a_slab_atom_Å": 0.11, "wavenumbers_cm-1": "24i 25 34 38 43 44 68 73 86 116 128 136 159 169 189 196 210 237 272 294 308 335 341 354 366 403 490 501 621 754 781 789 797 806 819 835", "structure_Å": "Ru1 0.00 0.00 2.17; F2 -1.93 2.32 3.40; P3 -1.67 0.77 3.31; F4 -1.73 0.47 4.86; F5 -3.16 0.32 3.00; F6 1.26 1.25 4.90; P7 1.31 1.32 3.32; F8 2.88 1.17 3.19; F9 1.21 2.89 3.19; F10 1.19 -2.04 3.07; P11 2.15 -2.60 1.84; F12 3.21 -3.22 2.88; Ru(s) -1.27 1.01 0.03; Ru(s) 0.00 -1.33 -0.03; Ru(s) 1.35 1.05 0.02; Ru(s) 1.36 -3.72 0.06; Ru(s) 4.15 -3.70 0.01; Ru(s) 2.75 -1.29 0.10"}}, "notes": ["Whatever has over nine atoms other than H is in a wider cell than the rest. Each energy is taken against its own cell's clean slab."], "notes_on_the_results": {"doubts": ["Ru(PF3)2* has a ligand that touches its Ru only by another atom than the usual P, which is 3.06 Å away."]}, "run_times": ["a search for a fragment's poses with the learned potential PET-MAD (112 atoms): 1,137 s on 16 vCPUs (AMD EPYC).", "a search for a step's saddles with the learned potential PET-MAD (112 atoms): 2,190 s on 16 vCPUs (AMD EPYC).", "rev-vdW-DF2 search for a saddle and its ends in our DFT code, with the learned potential PET-MAD choosing the steps, 2 runs (112 atoms): 495 to 4,515 s each on 16 vCPUs (AMD EPYC).", "rev-vdW-DF2 relaxation of a slab in our DFT code (100 atoms): 82 s on 16 vCPUs (AMD EPYC).", "rev-vdW-DF2 single point on a slab in our DFT code, with a search for lower electronic states, 3 runs (100 to 112 atoms): 47 to 811 s each on 16 vCPUs (AMD EPYC).", "r²SCAN+rVV10 single point on a slab in our DFT code, with a search for lower electronic states, 2 runs (100 to 112 atoms): 266 to 1,270 s each on 16 vCPUs (AMD EPYC, Intel Xeon).", "optB88-vdW single point on a slab in our DFT code, with a search for lower electronic states, 2 runs (100 to 112 atoms): 78 to 104 s each on 16 vCPUs (AMD EPYC).", "RPBE single point on a slab in our DFT code, with a search for lower electronic states, 2 runs (100 to 112 atoms): 54 to 115 s each on 16 vCPUs (AMD EPYC, Intel Xeon).", "searches for saddles and their ends with a learned potential, and not DFT (112 atoms): 24 s on one shared H100.", "rev-vdW-DF2 force constants of an adsorbate by finite differences in our DFT code, 2 runs (112 atoms): 1,237 to 1,819 s each on 16 vCPUs (AMD EPYC)."]}